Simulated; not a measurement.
{"formula": "Mg6RuGa2", "space_group": "P-62m", "property": "Mössbauer parameters", "of": {"nucleus": "99Ru"}, "method": {"name": "r²SCAN", "program": "dft", "known_error": "In our tests its isomer shifts missed 11 measured ones by 0.06 mm/s on average, of a range of 1.9."}, "notes": ["The parameters are for atoms at rest. Velocities are for the γ ray of 89.4 keV. The coupling is eQVzz, for the excited level's tabulated quadrupole moment Q of +231 mb (Stone, IAEA, INDC(NDS)-0833, 2021).", "The hyperfine field rests on the calculated magnetic order, leaves out its orbital and dipolar parts, which can be as large, and isn't given as a value. In our tests on two oxides, with parallel spins, it was 0.9 and 2.9 times the measured one.", "The isomer shift is against Ru metal, from the density at the nucleus by a straight line that is fitted to the measured shifts of 11 sites. Four of those are complex ions, which we calculated in salts of our own choice. We haven't compared this nucleus's calculated couplings with measured ones.", "The gradients are those of the magnetic state, whose order, uneven filling of the orbitals or slight distortion can give a site a gradient or an asymmetry that the structure's symmetry forbids.", "The remaining notes are on the crystal's structure and ground state.", "r²SCAN can give a metal moments that are too large, or that the real one lacks, and can choose the wrong order."], "caution": "Some of these results are doubtful; see the notes after them.", "values": {"sites": {"Ru": {"isomer_shift_mm_per_s": -0.37, "quadrupole_coupling_mm_per_s": 0.14, "Vzz_1e21_V_per_m2": 1.8, "asymmetry": 0, "Vzz_axis": "along c", "contact_hyperfine_field_T": null}}}, "structure": {"cell": {"a": 7.94, "c": 3.072}, "sites": [["Mg", "3f", 0.3633, 0, 0], ["Mg", "3g", 0.7178, 0, 0.5], ["Ru", "1a", 0, 0, 0], ["Ga", "2d", "1/3", "2/3", 0.5]], "relaxed_in": "r²SCAN", "starting_structure": "a calculated one from the Alexandria database"}, "ground_state": {"method": "r²SCAN", "program": "dft", "energy_above_hull_meV_per_atom": 61, "magnetic_order": "ferromagnetic"}, "notes_on_the_results": {"notes": ["At Ru, a coarser mesh of k-points changes the quadrupole coupling by 0.01 mm/s.", "At Ru the calculation gives a contact hyperfine field of −12.4 T, counted as positive along the crystal's net spin moment.", "By Löwdin's projections, Ru's d orbitals hold 8.02 electrons, and dxy + dx²−y² − (dxz + dyz)/2 − dz² is +0.37, with z along the axis of Vzz. These counts move charge from anions to cations, so they compare only between sites with like neighbours, and to about 0.03 electron. A positive imbalance makes Vzz more positive, but uneven p orbitals, which aren't counted, often outweigh it.", "The remaining notes are on the crystal's structure and ground state.", "The ground state leaves out spin–orbit coupling, which is strong on Ru, and can change or remove the moments, and with them the order and any gap."]}, "run_times": {"this_property": ["r²SCAN single point with electric field gradients, 2 runs (9 atoms, spin-polarised): 40 s (1,344 k-points) and 67 s (3,267 k-points) on 16 vCPUs (AMD EPYC).", "r²SCAN single point (9 atoms, 768 k-points, spin-polarised): 1.8 min on 4 vCPUs (AMD EPYC).", "Together these used 36 vCPU-minutes."]}}